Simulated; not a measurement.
{"formula": "Pd21Ge8", "space_group": "I4_1/a", "property": "surface energy and work function", "of": {"face": "(1 0 0)", "terminations": ["Pd0.5Ge (out of PdGe), with 2 Pd at 0.24 Å beneath it as cut", "0.5 Pd (out of PdGe), with Ge at 1.03 Å beneath it as cut"]}, "method": {"name": "r²SCAN on a slab", "program": "dft", "known_error": "In our r²SCAN tests, work functions were 0.2 eV too low on average and up to 0.7 (37 faces of 16 crystals), and five elements' mean surface energies within 21% of measurement; compounds' are untested."}, "notes": ["The surface stress is rough: in our test on one face of a metal, it went from 0.8 to 1.9 N/m with the mesh and the thickness.", "The cut shares one plane's atoms unevenly between the two sides, and a face that ends in a whole plane can have very different values.", "The cut breaks 27.2 Pd–Pd (2.71 to 3.20 Å) and 24.2 Pd–Ge (2.51 to 2.95 Å) bonds per nm², for the two new faces together.", "The slab's two sides differ, so its energy and stress are their means, and any pair of numbers is in the order of the terminations.", "The slab is bare and stoichiometric. A learned potential (PET-OMat) chose its cut and starting positions, from which r²SCAN relaxed it, with its middle held. A reconstruction may have been missed, and no other thickness was tried."], "structure": {"origin_choice": 2, "cell": {"a": 13.143, "c": 10.067}, "sites": [["Pd", "4a", 0, 0.25, 0.125], ["Pd", "16f", 0.0143, 0.03, 0.1359], ["Pd", "16f", 0.0533, 0.3394, 0.7281], ["Pd", "16f", 0.0821, 0.3575, 0.3462], ["Pd", "16f", 0.0911, 0.0032, 0.4274], ["Pd", "16f", 0.2023, 0.4724, 0.1384], ["Ge", "16f", 0.0958, 0.3737, 0.9713], ["Ge", "16f", 0.0968, 0.0468, 0.677]], "relaxed_in": "r²SCAN", "starting_structure": "a calculated one from the Materials Project", "slab": {"atoms": 116, "thickness_A": 13.1, "surface_cell": {"a": 10.07, "b": 13.14, "gamma": 90.0}}}, "values": {"mean_surface_energy_J_per_m2": 1.45, "work_function_eV": [4.7, 4.63], "mean_tensile_surface_stress_averaged_over_directions_N_per_m": 1.5, "outer_atoms_move_out_from_slab_middle_A": [{"Pd": -0.27, "Ge": -0.17}, {"Pd": -0.3}]}, "ground_state": {"method": "r²SCAN", "program": "dft", "energy_above_hull_meV_per_atom": 0, "magnetic_order": "none"}, "notes_on_the_results": {"notes": ["Another cut of this face gives 1.44 J/m², as the mean of its two sides.", "Another cut of this face gives 1.48 J/m²."]}, "run_times": {"this_property": ["The learned potential PET-OMat, first guess at the structure, which DFT may not use (58 atoms): 12 s on 4 vCPUs (AMD EPYC).", "The learned potential PET-OMat, screening and relaxations of candidate slabs, 6 runs: from 10 s (at most 112 atoms) to 6.3 min (at most 118 atoms, 1 face) on 16 vCPUs, summing to 12 min.", "r²SCAN relaxation in a fixed cell, 2 runs (116 atoms, 16 k-points, cell with vacuum, 5 steps): 12 to 13 s each on one H100 GPU.", "r²SCAN relaxation in a fixed cell, 6 runs (116 atoms, cell with vacuum): from 4.8 min (12 k-points, 5 steps) to 12 min (16 k-points, 6 steps) on 16 vCPUs, summing to 45 min.", "r²SCAN single point, 2 runs: 11 s (58 atoms, 300 k-points) and 11 s (116 atoms, 36 k-points, cell with vacuum) on one H100 GPU.", "r²SCAN single point, 9 runs: from 4.4 min (116 atoms, 30 k-points, cell with vacuum) to 26 min (116 atoms, 36 k-points, cell with vacuum) on 16 vCPUs, summing to 98 min.", "Together these used 41 vCPU-hours and 47 s of an H100.", "These runs were for 8 cuts of its faces together."]}}